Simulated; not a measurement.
{"formula": "La2FeAgC", "space_group": "P4/mmm", "property": "orbital make-up of the electronic states", "method": {"name": "r²SCAN, with Löwdin's projections of the states", "program": "our DFT code", "known_error": "In our tests on 61 crystals, our DFT code and VASP agreed within 0.05 eV on a centre and 1 point on a share nine times in ten, but another choice of orbitals often changes a share by 10 to 60% of itself, and typically moves a centre by 0.1 eV, or by 0.3 for an early metal's d and 0.7 for a metal's p."}, "notes": ["Our DFT code projects the states on free atoms' orbitals, made orthogonal by Löwdin's method, and our own script averages over energy, so counts and shares are approximate.", "A shell's centre is the mean energy of the middle 80% of its filled states, over all its element's atoms, and its marks are the means around their 10% and 90% points. Its count includes its share of the bonds, so a formally empty shell has one too.", "Energies are from the Fermi level, and states are counted down to −12 eV, or −17 for La 5d and C 2p. A shell may have gaps between its marks, so its centre is a mean and needn't be a level. Weight in a distant band can pull a mark far out, and the centre too.", "Densities of states are of both spins, and are converged to about 5%, except beside narrow peaks and in dips. Those at the Fermi level are averaged over about 0.1 eV, so beside a steep edge they take in its tail.", "The rest of the states lies in shells that aren't named, such as most elements' outer s, or in no orbital, as between the atoms. Most metals' empty p shells aren't projected on, so their neighbours' counts and shares take in part of that weight.", "The d shell of La is wide enough to take in part of the neighbours' states, so its weight in the filled states and at the Fermi level can be too high.", "The f shell of La is empty in the free atom, so its count is mixed in from other states, and its weight in the filled states and at the Fermi level depends much on the projection.", "The remaining notes are on the crystal's structure and ground state.", "r²SCAN puts the magnetic metals Cr, Fe and Co too low in energy beside many of their compounds, so one that has been made can seem unstable, most of all where that element is among its competing phases.", "r²SCAN can give a metal moments that are too large, or that the real one lacks, and can choose the wrong order."], "values": {"filled_shells": {"La 5d": {"electrons_per_atom": 2.2, "centre_eV": -2.03, "lower_mark_eV": -6.1, "upper_mark_eV": -0.3}, "La 4f": {"electrons_per_atom": 0.2, "centre_eV": -1.81, "lower_mark_eV": -5.3, "upper_mark_eV": -0.3}, "Fe 3d": {"electrons_per_atom": 6.6, "centre_eV": -2.27, "lower_mark_eV": -4.1, "upper_mark_eV": -0.7}, "Ag 4d": {"electrons_per_atom": 9.7, "centre_eV": -5.16, "lower_mark_eV": -5.3, "upper_mark_eV": -5.0}, "C 2p": {"electrons_per_atom": 3.4, "centre_eV": -2.62, "lower_mark_eV": -4.6, "upper_mark_eV": -1.0}}, "states_at_the_fermi_level_per_eV_per_atom": 0.58, "mean_states_per_eV_per_atom_in_ranges_from_the_fermi_level": {"−1.5 to 0 eV": 0.74, "−0.3 to 0 eV": 0.42, "0 to 0.3 eV": 0.73, "0 to 1.5 eV": 0.72}, "shares_at_the_fermi_level_percent": {"La 5d": 57, "Fe 3d": 17, "La 4f": 5, "C 2p": 3, "Ag 4d": 2, "the rest": 16}, "states_at_the_fermi_level_per_eV_per_atom_of_its_element": {"La 5d": 0.82, "La 4f": 0.07, "Fe 3d": 0.51, "Ag 4d": 0.063, "C 2p": 0.074}}, "structure": {"cell": {"a": 5.385, "c": 3.777}, "sites": [["La", "2e", 0, 0.5, 0.5], ["Fe", "1a", 0, 0, 0], ["Ag", "1c", 0.5, 0.5, 0], ["C", "1b", 0, 0, 0.5]], "relaxed_in": "r²SCAN", "starting_structure": "a calculated one from the Open Quantum Materials Database"}, "ground_state": {"method": "r²SCAN", "program": "our DFT code", "energy_above_hull_meV_per_atom": 22, "magnetic_order": "antiferromagnetic"}, "notes_on_the_results": {"notes": ["Within 1.5 eV of the Fermi level the density of states, per eV and atom and averaged over about 0.1 eV, is highest (1.23) at the upper end of that range. Within 1.5 eV of the Fermi level it is lowest (0.39) at −0.25 eV."]}, "run_times": {"this_property": ["Our DFT code, r²SCAN single point with density of states (10 atoms, 245 k-points, 1,296-point k-mesh for the density of states, spin-polarised): 20 s on 16 vCPUs (AMD EPYC)."]}}